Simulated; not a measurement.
{"formula": "MnPt5", "space_group": "P-62m", "property": "altermagnetism and spin splitting", "method": {"name": "r²SCAN", "program": "dft", "known_error": "Its classing of a given order agreed with a second analysis for all 137 antiferromagnets in our tests, so it is as sure as the calculated order and structure."}, "notes": ["The values leave out spin–orbit coupling.", "The remaining notes are on the crystal's structure and ground state.", "r²SCAN can give a metal moments that are too large, or that the real one lacks, and can choose the wrong order."], "caution": "The crystal's structure or ground state is in some doubt; see the notes after the results.", "structure": {"cell": {"a": 4.799, "c": 4.578}, "sites": [["Mn", "1a", 0, 0, 0], ["Pt", "2c", "1/3", "2/3", 0], ["Pt", "3g", 0.337, 0, 0.5]], "relaxed_in": "r²SCAN", "starting_structure": "a calculated one from the Alexandria database"}, "values": {"is_altermagnet": false, "largest_spin_moment_within_a_sphere_μB": 4.11}, "ground_state": {"method": "r²SCAN", "program": "dft", "energy_above_hull_meV_per_atom": 101, "magnetic_order": "antiferromagnetic"}, "notes_on_the_results": {"notes": ["In the calculated order, spins are parallel out to 4.58 Å, and opposed in 2/3 of the Mn–Mn pairs at 4.80 Å and in 2/3 at 6.63 Å. The real crystal's pattern can be another.", "It isn't an altermagnet, since a translation takes one spin's atoms to the other's, which makes the two spins' bands the same at every k-point. None of the orders that were searched is one.", "The remaining notes are on the crystal's structure and ground state.", "The crystal lies 101 meV per atom above another structure of this formula, one from Alexandria in space group Cmmm.", "In its magnetic order, a distortion strains the crystal by up to 0.3%, which is averaged out in the structure that is given."]}}